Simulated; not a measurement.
{"formula": "Cu6GeWS8", "space_group": "P6_3mc", "property": "refractive index and optical absorption", "method": {"name": "r²SCAN by independent particles, moved to HSE06's gap, without excitons, local fields, phonons or spin–orbit coupling", "program": "dft", "known_error": "In our tests on 54 crystals with direct gaps over 1.2 eV, it missed the refractive index measured below the gap by 3% on average, while Abbe numbers were about a quarter too high, and absorption near the edge was often only half the measured."}, "notes": ["The onsets share the error of HSE06's gap. In our tests on nine compounds of Cu with an early transition metal, HSE06 was usually too wide, by 0.3 eV on average, and in two such oxides of Ag it was within 0.25.", "The remaining notes are on the crystal's structure and ground state.", "r²SCAN puts Cu's and Ag's filled d levels too high, so such a compound's gap is typically 0.6 to 1.1 eV too narrow, and can close."], "caution": "Some of these results are doubtful; see the notes after them.", "values": {"refractive_index_at_long_wavelengths": 2.68, "electronic_permittivity": 7.21, "refractive_index_at_589_nm": 3.1, "refractive_index_at_589_nm_by_polarisation": {"across c": 3.1, "along c": 3.11}, "birefringence_at_long_wavelengths": 0.015, "birefringence_at_589_nm": 0.018, "abbe_number": null, "onset_of_direct_absorption_at_1_per_μm_eV": 2.1, "onset_above_band_gap_eV": 0.02, "onset_of_direct_absorption_at_10_per_μm_eV": 2.59, "direct_absorption_at_589_nm_per_μm": 1.1, "efficiency_of_an_ideal_solar_cell_0.5_μm_thick_by_direct_absorption_percent": 20.0}, "structure": {"cell": {"a": 7.516, "c": 12.354}, "sites": [["Cu", "6c", 0.1615, 0.8385, 0], ["Cu", "6c", 0.4968, 0.5032, 0.2487], ["Ge", "2a", 0, 0, 0.2471], ["W", "2b", "1/3", "2/3", 0.8762], ["S", "2a", 0, 0, 0.429], ["S", "2b", "1/3", "2/3", 0.6938], ["S", "6c", 0.164, 0.836, 0.1851], ["S", "6c", 0.4969, 0.5031, 0.9363]], "relaxed_in": "r²SCAN", "starting_structure": "a measured one from the Crystallography Open Database"}, "ground_state": {"method": "r²SCAN", "program": "dft", "energy_above_hull_meV_per_atom": 0, "magnetic_order": "none"}, "notes_on_the_results": {"notes": ["Every transition is moved up by 0.89 eV, which makes the least direct gap 2.08 eV, as in HSE06. That is also its band gap.", "The transition across r²SCAN's least direct gap, at Γ, is allowed: its Kane energy 2|p|²/m is 2.32 eV, as a mean over polarisations (2.1 across c and 2.7 along c). That is summed over the 3 transitions within about 0.03 eV of the lowest.", "The polarisations' onsets lie close together: their spread, from where one reaches 1 per μm to where all do, is 0.01 eV.", "Up to 9 eV, the mean ε₂, smoothed, has peaks of 9.9 at 4.7 eV and 9.2 at 7.1 eV.", "Light of 589 nm lies above the direct gap, so the index there is the real part of a complex one, which we haven't tested and which can change fast with the wavelength. The mean index rises by 0.3313 from 656 to 486 nm, for an Abbe number of 6.3, which doesn't count, since the crystal absorbs at or near those wavelengths.", "Sunlight (AM1.5G) offers 13.0 mA/cm² above the band gap of 2.08 eV, of which a film 500 nm thick on a mirror, with no reflection at its front, absorbs 12.2. With only the radiative loss of a perfect absorber with that gap, a film's efficiency would be 20.0%."]}, "run_times": {"this_property": ["HSE06 single point with band energies (32 atoms, 48 k-points, bands at 5 k-points): 2.6 min on 32 vCPUs (AMD EPYC).", "r²SCAN single point with independent-particle optics (32 atoms, 48 k-points, 128 empty bands): 9.7 min on 16 vCPUs (AMD EPYC).", "r²SCAN single point with independent-particle optics (32 atoms, 48 k-points, 1 k-point for the optics, 54 empty bands): 88 s on 4 vCPUs (AMD EPYC).", "Together these used 4.1 vCPU-hours."]}}